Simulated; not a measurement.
{"formula": "Na4Np3PuS8", "space_group": "R-3m", "property": "relaxed structure and formation energy", "method": {"name": "r²SCAN", "program": "dft", "known_error": "On compounds of Pa to Cm in our tests, with or without rVV10, it missed over 50 measured formation enthalpies by 0.07 to 0.08 eV per atom and 147 volumes by 2.2% on average."}, "notes": ["A learned potential took the relaxation's first steps, and DFT finished it. No distortion of lower symmetry was looked for, except any that an order of spins or orbitals brings, so the crystal may be unstable against one.", "The values with spin–orbit coupling rest on a further run, with no atom moved and the spins started along c. All the others leave it out. With Pa to Cm we haven't tested the coupling's effect on the formation energy against measurement, and it can differ much between functionals and between programs.", "The hull is built from a list of measured and predicted phases of these elements, in the same method. Most of those were relaxed by a learned potential and then loosely by DFT, which in a few left the potential's cell as it was.", "In our tests the cohesive energies of Th to Cm missed by up to 1 eV per atom.", "The density takes Pu's mass number as 244.", "A label such as Na1 counts that element's sites, in the structure's order.", "Our list of phases has no other structure of this formula, so none was compared.", "A partly filled 5f shell has several states in r²SCAN, and a calculation can end in one that is up to 0.1 eV per atom above the lowest, with another gap and another ranking of the magnetic orders.", "The moments on neptunium and plutonium are the spins alone, without the orbital moment, which opposes the spin and is usually as large or larger. The real moments on neptunium and plutonium, and their order, may be quite different, or they may vanish. With five 5f electrons plutonium's real moment is about 1 μB at most, and with six it is zero, so a larger spin here doesn't mean a larger real moment.", "Neptunium and plutonium have no stable isotopes, so this crystal is radioactive.", "Its two gaps alone don't show whether spin–orbit coupling has inverted the bands.", "With spin–orbit coupling a gap in r²SCAN is usually too narrow, unless the bands are inverted, so it needn't be nearer the real one than the gap without.", "r²SCAN can choose the wrong magnetic order, or give one to a crystal that really has none."], "caution": "Some of these results are doubtful; see the notes after them.", "structure": {"cell": {"a": 8.199, "c": 19.799}, "sites": [["Na", "3a", 0, 0, 0], ["Na", "9e", 0.5, 0, 0], ["Np", "9d", 0.5, 0, 0.5], ["Pu", "3b", 0, 0, 0.5], ["S", "6c", 0, 0, 0.2444], ["S", "18h", 0.1667, 0.8333, 0.0895]], "relaxed_in": "r²SCAN", "before_relaxation": {"source": "a calculated one from the Alexandria database", "left_out_as_compressed": true, "compared_with": "the relaxed cell, which is over 3% larger"}}, "values": {"formation_energy_eV_per_atom": -1.938, "energy_above_hull_meV_per_atom": 0, "cohesive_energy_eV_per_atom": 4.7, "band_gap_eV": 0.46, "density_g_per_cm3": 5.63, "volume_Å3_per_atom": 24.02, "magnetic_order": "ferromagnetic", "kind_of_order_is_decided_in_this_method": false, "net_moment_μB_per_formula_unit": 17.0, "formation_energy_with_spin_orbit_eV_per_atom": -1.896, "band_gap_with_spin_orbit_eV": 0.27, "dimensions_of_bonding": 3, "is_polar": false, "nearest_neighbours_Å": {"Np–S": 2.82, "Pu–S": 2.82, "Na–S": 2.95}, "neighbours": {"Na1": "6 S at 2.96 Å [NaS₆ octahedron]", "Na2": "6 S (2 at 2.95 and 4 at 2.96 Å) [NaS₆ octahedron]", "Np": "6 S at 2.82 Å [NpS₆ octahedron, angles 87 to 93°]", "Pu": "6 S at 2.82 Å [PuS₆ octahedron, angles 87 to 93°]", "S1": "3 Np at 2.82 Å and 3 Na at 2.95 Å", "S2": "1 Pu at 2.82 Å, 2 Np at 2.82 Å and 3 Na at 2.96 Å"}, "lowest_mixture_of_other_formulas": [{"formula": "NaNpS2", "space_group": "R-3m", "share_of_atoms": 0.625, "formation_energy_eV_per_atom": -1.927, "structure_is_from": "OQMD"}, {"formula": "Na3NpPu2S6", "space_group": "C2/m", "share_of_atoms": 0.375, "formation_energy_eV_per_atom": -1.94, "structure_is_from": "Alexandria"}], "energy_above_that_mixture_meV_per_atom": -6}, "notes_on_the_results": {"notes": ["Opposed spins lay about as low or lower in the rougher runs, and that order may not have been relaxed in the structure by which parallel spins then gained, so the kind of order isn't decided.", "Through its 6 S, Na1 shares edges with 6 Na and 6 Np, and corners with 6 Pu. Through its 6 S, Na2 shares edges with 6 Na, 4 Np and 2 Pu, and corners with 6 Np. Through its 6 S, Np shares edges with 6 Na, 4 Np and 2 Pu, and corners with 6 Na. Through its 6 S, Pu shares edges with 6 Na and 6 Np, and corners with 6 Na.", "The formation energy is relative to bcc Na, α-Np, distorted δ-Pu (not its usual form, antiferromagnetic in r²SCAN, unlike the real metal) and orthorhombic S₈.", "Whether the band gap is direct is left open, since the calculated cell is nearly 4 copies of a smaller one, whose bands it folds together. r²SCAN puts the filled 5f levels of neptunium and plutonium too high and the empty ones too low, so the real gap may be much wider than r²SCAN's."]}, "run_times": {"relaxation_and_ground_state": ["The learned potential PET-OMat, first guess at the structure, which DFT may not use (16 atoms): 9 s on 4 vCPUs (AMD EPYC).", "r²SCAN single point, 7 runs (16 atoms, spin-polarised): from 88 s (3×3×3 k-mesh, light settings) to 16 min (36 k-points, light settings) on 4 vCPUs (Intel Xeon), summing to 43 min.", "r²SCAN single point, 20 runs (spin-polarised): from 38 s (32 atoms, 18 k-points, light settings) to 34 min (32 atoms, 64 k-points) on 16 vCPUs, summing to 94 min.", "r²SCAN relaxation, 3 runs (spin-polarised): from 3.6 min (16 atoms, 5×5×5 k-mesh, 7 steps) to 28 min (16 atoms, 48 k-points, 11 steps) on 16 vCPUs (Intel Xeon), summing to 57 min.", "r²SCAN relaxation (16 atoms, 128 k-points, spin-polarised, 5 steps): 13 min on 32 vCPUs (AMD EPYC).", "r²SCAN relaxation, with its SCF unconverged, 2 runs (16 atoms, spin-polarised): 2.0 min (128 k-points) and 3.4 min (48 k-points, 3 steps) on 16 vCPUs (AMD EPYC).", "r²SCAN single point, with its SCF unconverged (16 atoms, 128 k-points, spin-polarised): 4.8 min on 16 vCPUs (Intel Xeon).", "r²SCAN single point with band energies, 4 runs (16 atoms, spin-polarised): from 2.5 min (3×3×3 k-mesh, bands at 18 k-points) to 7.6 min (120 k-points, bands at 10 k-points) on 16 vCPUs, summing to 21 min.", "r²SCAN+SOC single point with band energies, with its SCF unconverged, 2 runs (16 atoms, 3×3×3 k-mesh): 10 min (bands at 18 k-points) and 13 min (with a search for the band edges over many further k-points) on 16 vCPUs.", "r²SCAN+SOC single point with band energies, 2 runs (16 atoms, 3×3×3 k-mesh): 14 min (bands at 18 k-points) and 74 min (with a search for the band edges over many further k-points) on 16 vCPUs.", "Together these used 89 vCPU-hours."]}}